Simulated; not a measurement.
{"formula": "PbSe2", "space_group": "I4/mcm", "property": "vacancy", "of": {"defect": "Se vacancy", "charge": 0}, "method": {"name": "r²SCAN+rVV10 supercell, relaxed in a fixed cell", "program": "dft", "known_error": "In 25 pure metals the vacancy's energy was 0.3 eV from the measured one on average and up to 1.1 eV off; no alloy or metallic compound was checked, and of magnetic compounds only two oxides, whose O vacancies were 0.3 and 0.9 eV too high."}, "notes": ["It is in a supercell of 60 atoms that repeats every 10.9 Å.", "The values leave out spin–orbit coupling."], "caution": "Some of these results are doubtful; see the notes after them.", "values": {"formation_energy_with_its_atom_put_in_its_element_eV": 0.64, "the_same_with_no_atom_moved_eV": 1.21, "element_as": "trigonal Se (space group P3_121)", "change_of_net_moment_muB": 0.0}, "structure": {"cell": {"a": 6.445, "c": 7.728}, "sites": [["Pb", "4a", 0, 0, 0.25], ["Se", "8h", 0.1303, 0.6303, 0]], "relaxed_in": "r²SCAN+rVV10", "starting_structure": "a calculated one from the Materials Project"}, "ground_state": {"method": "r²SCAN+rVV10", "program": "dft", "energy_above_hull_meV_per_atom": 30, "magnetic_order": "none"}, "notes_on_the_results": {"notes": ["Relaxing moves the nearest atom, Se, by 0.34 Å inwards.", "A learned potential (PET-OMat) gave DFT its first guess, and found no other low minimum by pushing the atoms around this vacancy. From the undistorted crystal, DFT reached the same energy.", "The crystal lies above a mixture that has elemental Se, so Se's chemical potential in it may be above the element's, which would raise the energy by as much.", "The remaining notes are on the crystal's structure and ground state.", "The ground state's bands, in r²SCAN+rVV10, touch or overlap only slightly, and that functional can close a real gap."]}, "run_times": {"this_property": ["The learned potential PET-OMat, relaxations of a supercell with a vacancy (59 atoms, 1 defect position): 58 s on 16 vCPUs (AMD EPYC).", "r²SCAN+rVV10 relaxation in a fixed cell, 3 runs (8 k-points): from 84 s (59 atoms, 6 steps) to 1.7 min (60 atoms, 8 steps) on 16 vCPUs (AMD EPYC), summing to 4.5 min.", "r²SCAN+rVV10 single point, 8 runs: from 14 s (6 atoms, 360 k-points) to 2.1 min (59 atoms, 36 k-points) on 16 vCPUs (AMD EPYC), summing to 10 min.", "r²SCAN+rVV10 single point (6 atoms, 80 k-points): 10 s on 4 vCPUs (AMD EPYC).", "Together these used 4.1 vCPU-hours.", "Its runs, timed or not, include those on the perfect crystal, but not any shared ones behind its element's energy."]}}